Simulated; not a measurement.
{"material": "amorphous SiO₂/largely crystalline HfO₂ with an oxide layer of 75% In and 25% Ta", "family": "dipole layers between amorphous silica and largely crystalline hafnia", "design": {"dopant": "Ta", "codopant": "In", "share": 75}, "added_cations_1e14_per_cm2": {"In": 5.44, "Ta": 1.81}, "method": "Learned potentials made this structure. NEP89 quenched the two films, and PET-MAD relaxed them, and then, with every mass set to 25 u, melted the middle of the stack at 5000 K, held it at 3200 K for 4.5 ps, cooled it to 1400 K in 9 ps and then to 100 K, and relaxed it. r²SCAN at 500 eV (PAW, Γ point, dipole correction) then relaxed it for up to 12 steps, towards 0.12 eV/Å. Atoms tagged 0 stayed where the potentials put them, and those tagged 2 moved as one body. The undoped stacks' and crystalline oxides' values were calculated beforehand in the DFT code, with the same PAW files. A threshold shift is the vacuum step of a blank, which is the same stack with a layer of HfO₂, less this stack's.", "check_against_measurements": "This method missed its check: for six elements, differences between mean shifts were 0.32 V off, where 0.25 was allowed and predicting no change gives 0.44. That supports a large change's direction, and not its size. The other quantities are unchecked. No measured shift was compared for In.", "limits": "There is no silicon channel, gate metal or fixed charge, and the layer was put at the interface by hand. The potentials have no explicit long-range electrostatics. PET-MAD's energies favour large dipoles more than r²SCAN's do, so it probably exaggerates differences between layers. The slab's free faces can set its gap. The melt's height is fixed by an assumed volume for each oxide, which the added thickness mostly repeats.", "note": "This is one small glass. Its step scatters from glass to glass by 0.6 to 1.2 V, depending on the layer, so only the mean of many is a prediction. A state's shares are as the DFT code divides it among the atoms, and another division would give other shares.", "zero_of_the_shifts": "The blank only adds HfO₂ to HfO₂, which should shift nothing, yet its vacuum step lies 0.26 ± 0.05 V from that of the stack with no layer, for an unknown cause. So the zero of these shifts is unsure by about that much, and those from the blank were mostly more negative than the measured ones. This layer's mean shift is negative from the blank and positive from the stack with no layer, so the calculation doesn't show which way it moves a threshold.", "threshold_shift_of_all_cells_V": {"mean": -0.159, "standard_error": 0.066, "cells": 127, "mean_from_the_stack_with_no_layer": 0.106}, "r2SCAN": {"vacuum_step_hafnia_less_silica_eV": -1.029, "slab_gap_eV": 3.311, "highest_filled_state_shares": {"Si": 0.0, "O": 0.96, "Hf": 0.04, "In": 0.0, "Ta": 0.0}, "lowest_empty_state_shares": {"Si": 0.02, "O": 0.53, "Hf": 0.08, "In": 0.37, "Ta": 0.01}, "threshold_shift_V": -1.063, "largest_force_left_eV_per_angstrom": 0.094, "dopants": {"In": {"effective_coordination_number": 4.46, "oxygen_bond_angstrom": 2.119, "share_of_its_oxygens_on_Si": 0.39, "share_of_its_oxygens_on_Hf": 0.57}, "Ta": {"effective_coordination_number": 4.84, "oxygen_bond_angstrom": 1.921, "share_of_its_oxygens_on_Si": 0.11, "share_of_its_oxygens_on_Hf": 0.78}}, "Si_O_Si_bridges": 43, "oxygens_on_one_Si": 10, "O_O_bonds": 0}, "structure_from_the_learned_potentials": {"cell_angstrom": [10.5, 10.5, 29.0], "elements": "Si O Si Si Si O O O O Si O O Si O O O O O Si O O Si O O Si Si O Si O Si O O O O Si O O Si O Si O O O Si Si O Si Si Si O Si O O O Si O O O O O O O O Si O O O O O Si O O O Hf Hf Hf Hf Hf Hf O Hf O Hf O O O O O Hf Hf O O O O Hf O O O Hf O O O O O Hf O O O O Hf Hf Hf Hf O O O O O O O O Hf O Hf O O O Hf O O O O Hf O O O O Hf O Hf O O Hf O O In In O In O In O Ta O O In In O O O O O O Ta O O", "tags": "1111011000111011111000110010011000100100011110010011110001100100001101111212212111112121222112222111121212112122121122111121122111221122222212221111111111111111111111", "positions_angstrom": [[7.713, 9.462, 13.623], [9.037, 8.588, 10.173], [5.934, 7.611, 11.904], [2.156, 7.045, 9.391], [8.864, 7.868, 6.318], [6.758, 3.032, 15.475], [1.173, 5.798, 9.811], [5.533, 2.681, 6.655], [7.373, 4.471, 6.015], [2.384, 2.802, 8.871], [0.132, 10.125, 11.656], [9.431, 4.177, 10.254], [4.738, 4.998, 11.678], [10.433, 10.126, 8.546], [4.162, 9.783, 9.985], [8.838, 0.794, 9.909], [8.127, 10.06, 12.19], [3.25, 1.712, 9.659], [7.939, 7.623, 9.459], [9.747, 3.645, 5.366], [7.304, 3.575, 8.459], [9.928, 2.061, 5.746], [5.843, 6.048, 12.32], [6.865, 8.277, 16.613], [4.35, 5.27, 8.775], [6.373, 3.944, 7.166], [2.215, 8.034, 10.671], [0.784, 9.171, 7.534], [3.167, 4.187, 8.656], [9.266, 6.832, 14.13], [0.543, 4.534, 12.157], [6.188, 0.344, 5.636], [8.029, 0.079, 7.482], [1.421, 7.861, 8.219], [0.578, 4.466, 10.538], [2.064, 2.247, 7.407], [4.922, 0.519, 7.989], [5.93, 2.224, 11.979], [10.311, 8.581, 6.397], [8.949, 4.845, 6.148], [3.718, 6.763, 8.854], [2.72, 10.117, 12.142], [6.456, 8.395, 13.319], [8.482, 4.611, 8.991], [4.564, 0.783, 9.555], [1.906, 10.106, 6.851], [2.13, 1.106, 6.274], [9.189, 10.039, 10.941], [5.07, 1.144, 6.489], [5.334, 5.141, 7.506], [3.374, 9.053, 11.165], [4.428, 8.148, 11.955], [5.666, 1.473, 10.517], [7.927, 6.01, 9.564], [7.746, 10.481, 5.876], [3.649, 1.097, 5.69], [9.071, 6.394, 5.643], [5.182, 4.968, 10.109], [4.919, 3.504, 12.238], [9.815, 1.931, 7.375], [0.899, 1.515, 5.275], [8.637, 9.077, 18.786], [9.45, 4.824, 7.705], [9.256, 0.728, 8.314], [8.181, 7.773, 7.803], [7.981, 8.925, 5.436], [8.554, 5.948, 15.336], [7.432, 2.792, 12.017], [8.751, 1.072, 5.159], [1.296, 0.149, 12.673], [6.636, 7.944, 10.469], [1.139, 3.138, 9.82], [0.195, 0.558, 18.092], [7.072, 9.164, 23.412], [3.598, 5.032, 16.002], [8.822, 6.58, 22.313], [5.319, 1.328, 22.311], [3.669, 6.068, 19.336], [5.32, 6.578, 22.314], [9.69, 0.354, 15.659], [7.299, 4.767, 19.81], [4.414, 7.792, 18.318], [8.4, 1.941, 15.499], [1.847, 6.26, 20.158], [1.818, 10.459, 23.782], [9.1, 3.81, 19.808], [0.075, 5.171, 21.834], [3.848, 4.203, 18.822], [0.071, 9.167, 23.413], [1.82, 6.578, 22.318], [0.067, 10.421, 21.829], [1.781, 1.424, 20.23], [0.945, 3.706, 18.802], [3.568, 10.416, 21.826], [0.071, 3.915, 23.415], [7.072, 2.441, 22.023], [1.818, 2.765, 23.838], [3.645, 1.101, 18.044], [8.448, 9.497, 16.715], [9.459, 3.009, 14.16], [2.017, 4.678, 14.79], [8.822, 8.016, 23.84], [7.781, 0.85, 17.368], [5.32, 10.457, 23.783], [6.933, 1.124, 19.269], [0.072, 7.697, 22.023], [7.277, 5.837, 18.123], [5.579, 6.326, 20.14], [8.818, 10.457, 23.787], [3.409, 2.31, 19.541], [8.822, 1.329, 22.312], [3.571, 9.164, 23.411], [9.978, 2.486, 18.526], [1.82, 8.018, 23.841], [5.184, 1.6, 20.23], [7.418, 0.041, 14.791], [7.072, 10.414, 21.827], [3.57, 7.691, 22.025], [8.771, 6.29, 20.252], [10.373, 6.334, 18.005], [1.527, 1.686, 15.841], [7.364, 4.838, 16.392], [0.07, 2.449, 22.02], [0.039, 5.296, 19.731], [1.092, 8.597, 19.226], [7.071, 7.691, 22.024], [8.817, 5.207, 23.784], [4.22, 9.781, 17.665], [8.892, 1.156, 20.032], [6.814, 3.088, 18.818], [5.32, 2.765, 23.837], [3.567, 5.164, 21.831], [10.226, 9.99, 19.693], [4.02, 3.162, 15.781], [7.068, 5.165, 21.829], [3.57, 2.442, 22.023], [5.318, 5.206, 23.787], [3.569, 3.913, 23.414], [8.822, 2.766, 23.84], [1.818, 1.33, 22.309], [5.938, 9.888, 18.821], [5.321, 8.016, 23.838], [7.071, 3.913, 23.412], [1.82, 5.208, 23.794], [0.364, 6.94, 14.179], [2.002, 6.158, 13.304], [8.805, 4.178, 12.493], [1.225, 9.966, 14.18], [5.058, 1.603, 15.049], [5.524, 1.17, 13.135], [5.312, 7.807, 15.248], [3.62, 6.753, 14.714], [1.14, 7.614, 17.656], [8.754, 8.426, 14.362], [3.229, 5.507, 11.829], [6.585, 7.826, 18.788], [1.059, 3.011, 14.228], [9.054, 3.267, 16.918], [2.32, 9.229, 16.892], [1.321, 1.727, 12.736], [4.789, 10.045, 15.796], [8.677, 6.203, 12.761], [2.573, 6.26, 17.438], [1.031, 10.441, 15.989], [10.389, 8.653, 16.619], [5.584, 5.666, 15.971]]}, "structure_after_r2SCAN": {"cell_angstrom": [10.5, 10.5, 29.0], "elements": "Si O Si Si Si O O O O Si O O Si O O O O O Si O O Si O O Si Si O Si O Si O O O O Si O O Si O Si O O O Si Si O Si Si Si O Si O O O Si O O O O O O O O Si O O O O O Si O O O Hf Hf Hf Hf Hf Hf O Hf O Hf O O O O O Hf Hf O O O O Hf O O O Hf O O O O O Hf O O O O Hf Hf Hf Hf O O O O O O O O Hf O Hf O O O Hf O O O O Hf O O O O Hf O Hf O O Hf O O In In O In O In O Ta O O In In O O O O O O Ta O O", "tags": "1111011000111011111000110010011000100100011110010011110001100100001101111212212111112121222112222111121212112122121122111121122111221122222212221111111111111111111111", "positions_angstrom": [[7.694, 9.411, 13.486], [9.08, 8.555, 10.143], [5.947, 7.536, 11.822], [2.159, 7.043, 9.382], [8.864, 7.868, 6.318], [6.824, 2.941, 15.227], [1.18, 5.798, 9.777], [5.533, 2.681, 6.655], [7.373, 4.471, 6.015], [2.384, 2.802, 8.871], [0.22, 10.123, 11.559], [9.459, 4.174, 10.233], [4.743, 4.943, 11.656], [10.433, 10.126, 8.546], [4.241, 9.759, 9.959], [8.857, 0.794, 9.9], [8.202, 10.034, 12.113], [3.22, 1.677, 9.654], [7.965, 7.604, 9.441], [9.747, 3.645, 5.366], [7.304, 3.575, 8.459], [9.928, 2.061, 5.746], [5.874, 5.981, 12.278], [6.832, 8.25, 16.373], [4.35, 5.27, 8.775], [6.373, 3.944, 7.166], [2.222, 8.046, 10.647], [0.784, 9.171, 7.534], [3.167, 4.187, 8.656], [9.26, 6.79, 14.024], [0.583, 4.574, 12.13], [6.188, 0.344, 5.636], [8.029, 0.079, 7.482], [1.421, 7.861, 8.219], [0.599, 4.472, 10.52], [2.064, 2.247, 7.407], [4.922, 0.519, 7.989], [5.982, 2.23, 11.823], [10.311, 8.581, 6.397], [8.949, 4.845, 6.148], [3.718, 6.763, 8.854], [2.826, 10.133, 12.064], [6.466, 8.348, 13.186], [8.49, 4.596, 8.989], [4.556, 0.78, 9.531], [1.906, 10.106, 6.851], [2.13, 1.106, 6.274], [9.263, 10.017, 10.879], [5.07, 1.144, 6.489], [5.334, 5.141, 7.506], [3.427, 9.022, 11.114], [4.431, 8.042, 11.87], [5.705, 1.542, 10.35], [7.946, 5.995, 9.557], [7.746, 10.481, 5.876], [3.649, 1.097, 5.69], [9.071, 6.394, 5.643], [5.197, 4.945, 10.089], [4.919, 3.441, 12.19], [9.815, 1.931, 7.375], [0.899, 1.515, 5.275], [8.563, 9.03, 18.508], [9.45, 4.824, 7.705], [9.256, 0.728, 8.314], [8.181, 7.773, 7.803], [7.981, 8.925, 5.436], [8.513, 5.798, 15.112], [7.441, 2.883, 11.819], [8.751, 1.072, 5.159], [1.395, 0.188, 12.54], [6.643, 7.922, 10.402], [1.138, 3.137, 9.807], [0.153, 0.458, 17.825], [7.104, 9.238, 23.032], [3.646, 4.832, 15.934], [8.854, 6.654, 21.933], [5.351, 1.402, 21.93], [3.705, 6.155, 18.971], [5.351, 6.651, 21.934], [9.678, 0.269, 15.301], [7.405, 4.843, 19.454], [4.454, 7.875, 18.063], [8.512, 1.92, 15.287], [1.898, 6.323, 19.809], [1.85, 10.532, 23.402], [9.214, 3.841, 19.387], [0.106, 5.245, 21.454], [3.903, 4.328, 18.189], [0.103, 9.24, 23.033], [1.851, 6.652, 21.938], [0.099, 10.494, 21.449], [1.762, 1.596, 19.82], [1.191, 3.805, 18.52], [3.6, 10.489, 21.446], [0.102, 3.988, 23.035], [7.103, 2.515, 21.643], [1.85, 2.838, 23.458], [3.636, 1.19, 17.742], [8.423, 9.456, 16.38], [9.507, 2.98, 13.916], [1.983, 4.659, 14.79], [8.853, 8.089, 23.46], [7.768, 0.807, 17.052], [5.351, 10.53, 23.403], [6.968, 1.271, 18.855], [0.103, 7.77, 21.643], [7.358, 5.934, 17.83], [5.617, 6.347, 19.788], [8.85, 10.531, 23.407], [3.404, 2.476, 19.142], [8.853, 1.402, 21.932], [3.602, 9.238, 23.031], [10.29, 2.471, 18.303], [1.852, 8.092, 23.461], [5.233, 1.852, 19.829], [7.363, -0.017, 14.641], [7.104, 10.488, 21.447], [3.601, 7.764, 21.645], [8.842, 6.34, 19.895], [10.399, 6.313, 17.628], [1.343, 1.788, 15.825], [7.324, 4.702, 16.251], [0.102, 2.522, 21.64], [0.115, 5.349, 19.359], [1.018, 8.578, 18.969], [7.103, 7.765, 21.644], [8.849, 5.28, 23.404], [4.222, 9.848, 17.426], [8.905, 1.208, 19.68], [6.893, 3.279, 18.247], [5.352, 2.838, 23.457], [3.598, 5.237, 21.451], [10.114, 9.912, 19.406], [4.041, 3.016, 15.434], [7.1, 5.239, 21.449], [3.601, 2.515, 21.643], [5.35, 5.28, 23.407], [3.601, 3.987, 23.034], [8.854, 2.839, 23.46], [1.849, 1.404, 21.929], [5.932, 10.031, 18.565], [5.352, 8.089, 23.458], [7.102, 3.986, 23.032], [1.852, 5.281, 23.414], [0.354, 6.92, 14.146], [2.009, 6.122, 13.286], [8.777, 4.251, 12.416], [1.342, 10.05, 14.055], [5.185, 1.487, 14.798], [5.659, 1.074, 12.892], [5.266, 7.711, 15.126], [3.634, 6.641, 14.608], [1.148, 7.642, 17.362], [8.715, 8.379, 14.282], [3.239, 5.453, 11.8], [6.624, 7.912, 18.532], [1.104, 3.019, 14.077], [9.248, 3.116, 16.709], [2.316, 9.282, 16.715], [1.432, 1.765, 12.571], [4.771, 10.002, 15.568], [8.726, 6.286, 12.581], [2.613, 6.375, 17.174], [1.003, 10.484, 15.847], [10.394, 8.69, 16.361], [5.585, 5.534, 15.825]]}, "run_times": ["melt and quench of 2 cells with the learned potential PET-MAD, 64 runs (166 atoms): 2,047 to 6,101 s each on 4 vCPUs (AMD EPYC, Intel Xeon).", "r²SCAN relaxation, 128 runs (166 atoms): 127 to 1,337 s each on 16 vCPUs (AMD EPYC, Intel Xeon).", "HSE06 single point, 4 runs (166 atoms): 655 to 1,292 s each on 16 vCPUs (AMD EPYC, Intel Xeon)."]}